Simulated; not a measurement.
{"formula": "Li5NbO5", "space_group": "C2/m", "property": "surface energy and band edges", "of": {"face": "(0 1 0)", "termination": "Li5NbO5, with Li5NbO5 at 2.01 Å beneath it as cut"}, "method": {"name": "r²SCAN on a slab, with HSE06 for the band edges that are marked so", "program": "dft", "known_error": "In our tests on ten faces, ionisation energies were on average 0.4 eV off in HSE06 and 0.8 in r²SCAN, and up to 1.1 and 1.7 too low (MgO), and seven faces' affinities 0.3 and 0.4 eV off on average, and up to 0.9 and 1.2; the surface energy is untested."}, "notes": ["The band edges are the crystal's own, and leave out the face's states in the gap.", "The cut breaks 15.1 Li–O (2.05 to 2.07 Å) and 3.8 Nb–O (2.01 Å) bonds per nm², for the two new faces together.", "The slab is bare and stoichiometric. A learned potential (PET-OMat) chose its cut and starting positions, from which r²SCAN relaxed it, with its middle held. A reconstruction may have been missed.", "The remaining notes are on the crystal's structure and ground state.", "In a wide-gap oxide of Ti, V, Nb, Ta, Mo or W, the gap in r²SCAN is typically 0 to 15% below the measured edge of absorption, by our tests."], "caution": "Some of these results are doubtful; see the notes after them.", "values": {"surface_energy_J_per_m2": 0.69, "ionisation_energy_eV": 5.76, "electron_affinity_eV": 2.17, "ionisation_energy_hse06_eV": 6.49, "electron_affinity_hse06_eV": 1.86, "gap_at_face_eV": 3.44, "filled_surface_states_above_valence_top_eV": 0.15, "tensile_surface_stress_averaged_over_directions_N_per_m": 1.7, "outer_atoms_move_out_from_slab_middle_A": {"Li": {"least": -0.05, "greatest": 0.39}, "Nb": -0.15, "O": {"least": 0.0, "greatest": 0.21}}}, "structure": {"cell": {"a": 9.673, "b": 4.01, "c": 5.788, "beta": 108.77}, "sites": [["Li", "2a", 0, 0, 0], ["Li", "4i", 0.2875, 0, 0.1555], ["Li", "4i", 0.3091, 0, 0.6384], ["Nb", "2c", 0, 0, 0.5], ["O", "2d", 0, 0.5, 0.5], ["O", "4i", 0.1462, 0, 0.3263], ["O", "4i", 0.1576, 0, 0.8179]], "relaxed_in": "r²SCAN", "starting_structure": "a calculated one from the Materials Project", "slab": {"atoms": 99, "thickness_A": 18.0, "surface_cell": {"a": 5.79, "b": 9.54, "gamma": 106.3}}}, "ground_state": {"method": "r²SCAN", "program": "dft", "energy_above_hull_meV_per_atom": 10, "magnetic_order": "none"}, "notes_on_the_results": {"notes": ["The surface energy isn't converged with thickness: a thinner slab gives 0.63 J/m².", "The remaining notes are on the crystal's structure and ground state.", "Learned potentials relaxed some other structures of this formula and put them higher, and DFT didn't calculate them, so one may still be lower."]}, "run_times": {"this_property": ["The learned potential PET-OMat, first guess at the structure, which DFT may not use (11 atoms): 15 s on 4 vCPUs (Intel Xeon).", "The learned potential PET-OMat, screening and relaxations of candidate slabs, 3 runs (at most 128 atoms): from 1.7 min (1 face) to 8.7 min (15 faces) on 16 vCPUs (AMD EPYC), summing to 12 min.", "r²SCAN relaxation in a fixed cell, 6 runs (cell with vacuum): from 17 s (44 atoms, 12 k-points, 5 steps) to 53 s (99 atoms, 6 k-points, 11 steps) on 16 vCPUs (AMD EPYC), summing to 3.2 min.", "r²SCAN single point, 8 runs (cell with vacuum): from 11 s (44 atoms, 12 k-points) to 47 s (99 atoms, 12 k-points) on 16 vCPUs (AMD EPYC), summing to 3.1 min.", "r²SCAN single point, 4 runs: from 5 s (11 atoms, 144 k-points) to 17 s (44 atoms, 6 k-points, cell with vacuum) on 4 vCPUs (AMD EPYC), summing to 50 s.", "r²SCAN single point with band energies, 3 runs (12 k-points, cell with vacuum): from 42 s (66 atoms, bands at 29 k-points) to 58 s (110 atoms, bands at 20 k-points) on 16 vCPUs (AMD EPYC), summing to 2.5 min.", "r²SCAN single point with band energies, 2 runs (11 atoms, bands at 1 k-point): 6 s (50 k-points) and 6 s (75 k-points) on 4 vCPUs (AMD EPYC).", "HSE06 single point with band energies (11 atoms, 50 k-points, bands at 5 k-points): 9 s on 16 vCPUs (AMD EPYC).", "HSE06 single point, 3 runs (cell with vacuum): from 4.0 min (44 atoms, 6 k-points) to 12 min (66 atoms, 4 k-points) on 16 vCPUs (AMD EPYC), summing to 25 min.", "Together these used 12 vCPU-hours.", "These runs were for 3 cuts of its faces together."]}}